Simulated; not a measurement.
{"formula": "NaCu2AsS4", "space_group": "I-42m", "property": "relaxed structure and formation energy", "method": {"name": "r²SCAN", "program": "dft", "known_error": "On compounds other than oxides and halides in our tests, it missed measured formation enthalpies by 0.06 eV per atom and volumes by 1.6% on average. Its competing phases and elements may have used any of our builds. Put on one zero, their energies agreed within 0.13 meV per atom in nine of ten, but about one magnetic run in fifty ended in another state."}, "notes": ["The hull is built from a list of measured and predicted phases of these elements, in the same method. Most of those were relaxed by a learned potential and then loosely by DFT, which in a few left the potential's cell as it was.", "In our tests the cohesive energies of 22 transition metals missed by 0.4 eV per atom on average, and a compound carries its elements' errors in proportion.", "Our list of phases has no other structure of this formula, so none was compared.", "r²SCAN puts Cu's and Ag's filled d levels too high, so such a compound's gap is typically 0.6 to 1.1 eV too narrow, and can close."], "structure": {"cell": {"a": 5.801, "c": 9.525}, "sites": [["Na", "2a", 0, 0, 0], ["Cu", "4d", 0, 0.5, 0.25], ["As", "2b", 0, 0, 0.5], ["S", "8i", 0.2147, 0.2147, 0.3597]], "relaxed_in": "r²SCAN", "before_relaxation": {"source": "a guess, made by putting other elements into a known structure and scaling its cell", "space_group": "I-42m", "cell": {"a": 5.618, "c": 10.511}, "sites": [["Na", "2a", 0, 0, 0], ["Cu", "4d", 0, 0.5, 0.25], ["As", "2b", 0, 0, 0.5], ["S", "8i", 0.2335, 0.2335, 0.3695]]}}, "values": {"formation_energy_eV_per_atom": -0.472, "energy_above_hull_meV_per_atom": 41, "cohesive_energy_eV_per_atom": 3.42, "band_gap_eV": 1.03, "gap_is_direct": false, "least_direct_gap_eV": 1.07, "density_g_per_cm3": 3.66, "volume_Å3_per_atom": 20.03, "magnetic_order": "none", "dimensions_of_bonding": 3, "is_polar": false, "nearest_neighbours_Å": {"As–S": 2.21, "Cu–S": 2.32, "Na–S": 2.7}, "neighbours": {"Na": "4 S at 2.70 Å [NaS₄ tetrahedron, angles 104 to 121°]", "Cu": "4 S at 2.32 Å [CuS₄ tetrahedron, angles 102 to 126°]", "As": "4 S at 2.21 Å [AsS₄ tetrahedron]", "S": "1 As at 2.21 Å, 2 Cu at 2.32 Å and 1 Na at 2.70 Å"}, "shortest_distances_of_other_pairs_Å": {"Na–Cu": 3.75}, "lowest_mixture_of_other_formulas": [{"formula": "Cu9As4S12", "space_group": "R3", "share_of_atoms": 0.521, "formation_energy_eV_per_atom": -0.323, "structure_is_by_analogy": true}, {"formula": "Na3AsS4", "space_group": "P-42_1c", "share_of_atoms": 0.333, "formation_energy_eV_per_atom": -0.925, "structure_is_by_analogy": true}, {"formula": "CuS", "space_group": "R-3m", "share_of_atoms": 0.125, "formation_energy_eV_per_atom": -0.293, "structure_is_from": "our own calculations"}, {"formula": "S", "share_of_atoms": 0.021}], "energy_above_that_mixture_meV_per_atom": 41}, "notes_on_the_results": {"notes": ["DFT reaches this structure both by itself and after a learned potential has taken the relaxation's first steps. No distortion of lower symmetry was looked for, except any that an order of spins or orbitals brings, so the crystal may be unstable against one.", "Through its 4 S, Na shares corners with 8 Cu and 4 As. Through its 4 S, Cu shares corners with 4 Na, 4 Cu (Cu–S–Cu 124°) and 4 As. Through its 4 S, As shares corners with 4 Na and 8 Cu.", "The formation energy is relative to bcc Na, fcc Cu, black As (not its usual form) and orthorhombic S₈.", "The CuS in the mixture lies 8 meV per atom below a measured form, which is in space group P6_3/mmc (COD 9009723).", "No moments survive from a start with parallel spins.", "The band gap is indirect, from the zone-boundary point k = (0.5, 0.5, 0) to Γ. The least direct gap lies at Γ. Here k is in the reciprocal axes of the conventional cell."]}, "run_times": {"relaxation_and_ground_state": ["The learned potential PET-MAD, first guess at the structure, which DFT may not use (8 atoms): 13 s on 4 vCPUs (AMD EPYC).", "r²SCAN single point, 3 runs (8 atoms): from 13 s (75 k-points, spin-polarised) to 15 s (245 k-points) on 4 vCPUs (Intel Xeon), summing to 42 s.", "r²SCAN relaxation, 3 runs (8 atoms, 75 k-points): from 9 s (2 steps) to 17 s (6 steps) on 4 vCPUs (Intel Xeon), summing to 41 s.", "r²SCAN single point with band energies, 2 runs (8 atoms, 75 k-points): 7 s (bands at 14 k-points) and 22 s (bands at 60 k-points) on 4 vCPUs (Intel Xeon).", "Together these used 8.3 vCPU-minutes."]}}